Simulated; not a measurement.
{"formula": "C7H14BrNO", "space_group": "P-1", "property": "Bader charges", "method": {"name": "r²SCAN+rVV10, with Bader's analysis of the density", "program": "our DFT code", "known_error": "In our tests on over 100 crystals, our DFT code's and VASP's mean charges of an element differed by 0.01 e in the median, and by about 0.3 e at most, in perchlorates, where our DFT code's match a calculation with all the electrons."}, "notes": ["Sites are numbered by element in the order of the structure's list, and are given only where an element's atoms differ by 0.05 e or more.", "A Bader charge is not an oxidation state: in a salt it's usually smaller, and in an alloy it also counts how the atoms share the space.", "Our own script averages the atoms' charges, and gives any maximum of the density on a bond between two like atoms of a non-metal or metalloid to those atoms.", "The remaining notes are on the crystal's structure and ground state.", "In a crystal of molecules, the gap in r²SCAN+rVV10 was typically 35 to 45% narrower than by G₀W₀ in our tests."], "values": {"mean_charges_e": {"C": 0.23, "H": 0.1, "O": -1.12, "N": -1.07, "Br": -0.75}, "charges_of_unlike_sites_e": {"C1": 0.23, "C2": 0.24, "C3": -0.08, "C4": 0.25, "C5": 0.51, "C6": 0.5, "C7": -0.06, "H1": 0.09, "H2": 0.08, "H3": 0.05, "H4": 0.06, "H5": 0.07, "H6": 0.09, "H7": 0.1, "H8": 0.07, "H9": 0.06, "H10": 0.09, "H11": 0.03, "H12": 0.46, "H13": 0.03, "H14": 0.06}, "mean_basin_volumes_Å3": {"C": 9.1, "H": 6.0, "O": 14.5, "N": 8.5, "Br": 42.3}}, "structure": {"cell": {"a": 7.273, "b": 7.72, "c": 8.375, "alpha": 67.62, "beta": 84.84, "gamma": 88.44}, "sites": [["C", "2i", 0.1623, 0.2636, 0.4588], ["C", "2i", 0.1889, 0.1025, 0.2504], ["C", "2i", 0.2161, 0.1303, 0.9433], ["C", "2i", 0.2209, 0.4487, 0.1494], ["C", "2i", 0.2344, 0.4285, 0.4914], ["C", "2i", 0.2912, 0.6042, 0.1962], ["C", "2i", 0.2927, 0.0985, 0.09], ["H", "2i", 0.0135, 0.2725, 0.4479], ["H", "2i", 0.0406, 0.1193, 0.2378], ["H", "2i", 0.0706, 0.1635, 0.9316], ["H", "2i", 0.0721, 0.4595, 0.1369], ["H", "2i", 0.1642, 0.4341, 0.6098], ["H", "2i", 0.1961, 0.1304, 0.5597], ["H", "2i", 0.2151, 0.9764, 0.3633], ["H", "2i", 0.2632, 0.7386, 0.095], ["H", "2i", 0.2953, 0.1202, 0.8311], ["H", "2i", 0.2924, 0.4508, 0.0288], ["H", "2i", 0.3833, 0.4125, 0.5066], ["H", "2i", 0.3958, 0.25, 0.3005], ["H", "2i", 0.4412, 0.591, 0.2057], ["H", "2i", 0.4392, 0.0678, 0.0985], ["O", "2i", 0.201, 0.6017, 0.3548], ["N", "2i", 0.2521, 0.2644, 0.2906], ["Br", "2i", 0.3077, 0.7666, 0.7107]], "relaxed_in": "r²SCAN+rVV10", "starting_structure": "a measured one from the Crystallography Open Database"}, "ground_state": {"method": "r²SCAN+rVV10", "program": "our DFT code", "energy_above_hull_meV_per_atom": 183, "magnetic_order": "none"}, "notes_on_the_results": {"notes": ["The remaining notes are on the crystal's structure and ground state.", "Its volume ends 8% smaller than in the measured structure from which it began. The calculation leaves out thermal and zero-point expansion."]}, "run_times": {"this_property": ["Our DFT code, r²SCAN+rVV10 single point with Bader charges (48 atoms, 96 k-points): 27 s on 16 vCPUs (AMD EPYC)."]}}